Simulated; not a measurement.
{"formula": "LuVO4", "space_group": "I4_1/amd", "property": "an insulator's quasiparticle gap, as photoemission measures it", "method": {"name": "G₀W₀, starting from the crystal as relaxed in r²SCAN", "program": "dft", "settings": {"start": "r²SCAN"}, "as_run": ["G₀W₀ from r²SCAN, by the DFT code, on the structure that r²SCAN relaxed in the DFT code, with the screening's full dependence on frequency and without spin–orbit coupling or phonons. G₀W₀'s gap includes the effect of the self-energy's off-diagonal terms."], "by_quantity": ["band gap, least direct gap: G₀W₀ from r²SCAN"], "in_general": "One step of many-body perturbation theory corrects a starting functional's band edges for screened exchange and correlation. Excitons, phonons and spin–orbit coupling, which usually lower absorption edges, are left out. Started from r²SCAN it averaged 0.1 eV above 24 simple solids' measured gaps, and started from HSE06 0.3, scattering by 0.2. Those tests extrapolated the basis, where this calculation takes the DFT code's correction for it, and their errors needn't hold where compact d or f levels form a band edge. None of these tests had the self-energy's off-diagonal terms. The DFT code calculates the quasiparticle levels. Our own scripts extrapolate them in k-points, apply the DFT code's correction for the incomplete basis and the effect of its off-diagonal terms, interpolate the corrections onto the crystal's denser bands, and for heavy atoms may estimate spin–orbit coupling from its effect in r²SCAN."}, "caution": "Some of these results are doubtful; see the notes after them.", "structure": {"origin_choice": 2, "cell": {"a": 7.016, "c": 6.215}, "sites": [["Lu", "4a", 0, 0.75, 0.125], ["V", "4b", 0, 0.25, 0.375], ["O", "16h", 0, 0.0631, 0.1996]], "relaxed_in": "r²SCAN", "starting_structure": "a measured one from the Crystallography Open Database"}, "values": {"band_gap_by_G₀W₀_from_r²SCAN_in_eV": 4.9, "least_direct_gap_by_G₀W₀_from_r²SCAN_in_eV": 4.9, "excess_of_the_least_direct_gap_over_the_band_gap_by_G₀W₀_from_r²SCAN_in_eV": 0}, "notes_on_the_results": {"notes": ["G₀W₀ from r²SCAN, by the DFT code, on the structure that r²SCAN relaxed in the DFT code, with the screening's full dependence on frequency and without spin–orbit coupling or phonons. G₀W₀'s gap includes the effect of the self-energy's off-diagonal terms.", "Band gap by G₀W₀: 4.90 eV, direct, at Γ. Other k-points, in another valley or along a flat band, lie so near an edge in energy that whether the gap is direct is too close to tell. Taken at face value, the valence band is 0.02 eV lower at a point near k = (0, 0, 0.25) than at Γ. Here k is in the reciprocal axes of the conventional cell.", "In r²SCAN, G₀W₀'s two edge states lie 3.32 eV apart. With bare exact exchange in place of r²SCAN's exchange and correlation they would lie 15.3 eV apart, so screening and the bands' mixing together take back 10.4 eV. The quasiparticles' weights Z are 0.75 at the top and 0.76 at the bottom.", "Convergence: 64 k-points, with the screening and the empty bands cut off at 100 eV, give an unconverged 5.16 eV between the two states that form the edges once the basis is corrected, but before the bands mix. Extrapolating the mesh, from 32 and 64 points, changes that by 0.00 eV. The DFT code's own correction for the incomplete basis, taken from two further runs on that finer mesh, one without it and one with it and with the program's own choice of bands and screening cutoff, changes it by −0.24 eV. The self-energy's off-diagonal terms, which let the bands mix, are from one more run on that mesh, and change the gap by −0.01 eV. The numerical error is about ±0.25 eV, mostly from the basis. That error's share from the basis isn't measured for this crystal, but is taken as 40% of the correction, and at least 0.25 eV. That of the mixing isn't estimated, and is left out.", "Where r²SCAN mixes Lu's filled 4f levels into the valence top, the off-diagonal terms can undo part of that and raise the top, though no second code has checked by how much. The weights Z, the gaps between the same states and any remark on the bands' order are for the states before they mix. The compact d and f levels of Lu and V converge very slowly with the basis in GW, so where they form a band edge, the gap rests on the DFT code's correction for that basis, and may be off by a few tenths of an eV. But its accuracy isn't established for Lu and V, where the error may be larger. Lu's filled 4f level can mix into an oxide's valence top. Spin–orbit coupling changes r²SCAN's gap by under 0.02 eV.", "The self-energy's off-diagonal terms, which G₀W₀ usually leaves out, are included here. They change its band gap by −0.01 eV, and that figure may be off by an amount that isn't measured for this crystal."], "on_the_method": {"caveats": ["Where r²SCAN mixes Lu's filled 4f levels into the valence top, the off-diagonal terms can undo part of that and raise the top, though no second code has checked by how much. The weights Z, the gaps between the same states and any remark on the bands' order are for the states before they mix. The compact d and f levels of Lu and V converge very slowly with the basis in GW, so where they form a band edge, the gap rests on the DFT code's correction for that basis, and may be off by a few tenths of an eV. But its accuracy isn't established for Lu and V, where the error may be larger.", "The self-energy's off-diagonal terms, which G₀W₀ usually leaves out, are included here. They change its band gap by −0.01 eV, and that figure may be off by an amount that isn't measured for this crystal.", "The numerical error is about ±0.25 eV, mostly from the basis. That error's share from the basis isn't measured for this crystal, but is taken as 40% of the correction, and at least 0.25 eV. That of the mixing isn't estimated, and is left out."], "uncertainty_of_the_calculation": {"band gap": "0.25 eV"}}}, "run_times": {"this_calculation": ["G₀W₀@r²SCAN quasiparticle energies with their ground state (12 atoms, 32 k-points, 409 bands, 100 eV screening cutoff): 1.9 min on 4 vCPUs (Intel Xeon).", "G₀W₀@r²SCAN quasiparticle energies with their ground state (12 atoms, 4×4×4 k-mesh, 409 bands, 100 eV screening cutoff): 18 s on 16 vCPUs (AMD EPYC).", "G₀W₀@r²SCAN quasiparticle energies without the basis correction, with their ground state (12 atoms, 4×4×4 k-mesh, 409 bands, 100 eV screening cutoff): 60 s on 4 vCPUs (Intel Xeon).", "G₀W₀@r²SCAN quasiparticle energies with the basis correction, with their ground state (12 atoms, 4×4×4 k-mesh, 315 bands, 100 eV screening cutoff): 69 s on 4 vCPUs (Intel Xeon).", "G₀W₀@r²SCAN quasiparticle energies with the basis correction and off-diagonal terms, with their ground state (12 atoms, 4×4×4 k-mesh, 315 bands, 100 eV screening cutoff): 87 s on 4 vCPUs (Intel Xeon).", "r²SCAN single point with band energies (12 atoms, 4×4×4 k-mesh, bands at 10 k-points): 5 s on 4 vCPUs (Intel Xeon 6975P-C).", "r²SCAN+SOC single point with band energies (12 atoms, 4×4×4 k-mesh, with a search for the band edges over many further k-points): 3 s on one H100 GPU.", "Together these used 27 vCPU-minutes and 3 s of an H100."]}}